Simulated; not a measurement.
{"formula": "NaAgPuBr6", "space_group": "P-31c", "property": "band gap", "method": {"name": "HSE06, without phonons or spin–orbit coupling", "program": "dft", "known_error": "We have no test on such magnets, and in our tests on four magnetic dioxides of actinides HSE06 missed the measured gap by 0.3 eV on average."}, "notes": ["The least direct gap is taken within one spin.", "Spin–orbit coupling, which is left out, splits a partly filled f shell, and may change this gap markedly.", "The remaining notes are on the crystal's structure and ground state.", "A partly filled 5f shell has several states in r²SCAN, and a calculation can end in one that is up to 0.1 eV per atom above the lowest, with another gap and another ranking of the magnetic orders.", "r²SCAN puts the filled 5f levels of plutonium too high and the empty ones too low, so the real gap may be much wider than r²SCAN's, as it was by 1.5 to 2 eV in our tests of three dioxides.", "r²SCAN+rVV10 can choose the wrong magnetic order, or give one to a crystal that really has none."], "caution": "The crystal's structure or ground state is in some doubt; see the notes after the results.", "values": {"band_gap_eV": 1.53, "gap_type": "indirect", "valence_top_at": "M", "conduction_bottom_at": "Γ", "least_direct_gap_eV": 1.61, "least_direct_gap_at": "M", "band_gap_with_spin_orbit_eV": null}, "structure": {"cell": {"a": 7.021, "c": 12.717}, "sites": [["Na", "2c", "1/3", "2/3", 0.25], ["Ag", "2b", 0, 0, 0], ["Pu", "2d", "2/3", "1/3", 0.25], ["Br", "12i", 0.0164, 0.3473, 0.622]], "relaxed_in": "r²SCAN+rVV10", "starting_structure": "a calculated one from the Alexandria database"}, "ground_state": {"method": "r²SCAN+rVV10", "program": "dft", "energy_above_hull_meV_per_atom": 10, "band_gap_eV": 0.57, "band_gap_with_spin_orbit_eV": 0.71, "magnetic_order": "ferromagnetic"}, "notes_on_the_results": {"notes": ["Both edges belong to the majority spin.", "HSE06 with spin–orbit coupling isn't set up here for magnets. The change that the coupling makes in r²SCAN+rVV10 would leave a gap of 1.66 eV, but what it does to this partly filled shell there needn't hold in HSE06.", "The remaining notes are on the crystal's structure and ground state.", "The ground state's moments on plutonium are the spins alone, without the orbital moments that spin–orbit coupling brings. The real moments on plutonium, and their order, may be quite different, or they may vanish."]}, "run_times": {"this_property": ["HSE06 single point with band energies (18 atoms, 18 k-points, bands at 2 k-points, spin-polarised): 13 min on 16 vCPUs (Intel Xeon).", "HSE06 single point with band energies (18 atoms, 18 k-points, bands at 2 k-points, spin-polarised): 10 min on 32 vCPUs (Intel Xeon).", "PBEsol+U single point, 2 runs (18 atoms, 2×2×2 k-mesh, spin-polarised): 41 s to 3.7 min each on 4 vCPUs (Intel Xeon).", "PBEsol+U search for the lowest filling of the orbitals (18 atoms, 2×2×2 k-mesh, spin-polarised, light settings): 8.2 min on 4 vCPUs (Intel Xeon).", "Together these used 9.7 vCPU-hours."]}}